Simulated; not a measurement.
{"formula": "Sc4InAl", "space_group": "P-6m2", "property": "magnetic moments under pressure", "method": {"name": "r²SCAN, from cells of slightly less and more volume with the shape and atoms relaxed, at 0 K", "program": "dft", "known_error": "In our tests of r²SCAN on three strongly magnetic metals, the net moment's fall with pressure was within 12% of the measured one in two of them, but three times too small in YFe₂, and in 29 crystals whose d ln m/d ln V was 1 or more, another meta-GGA found no magnetic order in half, and typically differed by a factor of two in the rest."}, "caution": "The crystal's structure or ground state is in some doubt; see the notes after the results.", "structure": {"cell": {"a": 4.962, "c": 6.242}, "sites": [["Sc", "1a", 0, 0, 0], ["Sc", "1d", "1/3", "2/3", 0.5], ["Sc", "2i", "2/3", "1/3", 0.2412], ["In", "1b", 0, 0, 0.5], ["Al", "1c", "1/3", "2/3", 0]], "relaxed_in": "r²SCAN", "starting_structure": "a calculated one from the Open Quantum Materials Database"}, "values": {"log_moment_slope_with_log_volume": 0.32, "hydrostatic_bulk_modulus_GPa": 72.0}, "ground_state": {"method": "r²SCAN", "program": "dft", "energy_above_hull_meV_per_atom": 5, "magnetic_order": "ferromagnetic"}, "notes_on_the_results": {"notes": ["With 2% less and more volume (steps of 0.02 in ln V), and the shape and atoms relaxed, in the same magnetic order, the pressure changes by +1.50 and −1.38 GPa, which is a bulk modulus of 72.0 GPa. Each 1% of volume changes a by 0.31% and c by 0.38%.", "The integral of the spin density's size, which is 0.34 μB per atom, changes by −0.61% when squeezed and by +0.65% when stretched, so d ln m/d ln V is 0.32. The net moment changes by −0.002 and +0.003 μB per formula unit.", "The remaining notes are on the crystal's structure and ground state.", "DFT often gives a metal weak moments that the real one lacks, so this one's may not be real."]}, "run_times": {"this_property": ["r²SCAN relaxation in a fixed cell, 5 runs (6 atoms, 800 k-points, spin-polarised): from 13 s (1 step) to 24 s (3 steps) on 16 vCPUs (AMD EPYC), summing to 88 s."]}}